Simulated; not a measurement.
{"formula": "KNa5Bi2", "space_group": "P3m1", "property": "refractive index and optical absorption", "method": {"name": "r²SCAN+rVV10 by independent particles, moved to HSE06's gap, without excitons, local fields, phonons or spin–orbit coupling", "program": "dft", "known_error": "In our test on PbTe, whose gap spin–orbit coupling nearly closes, this method falsely made it a solar cell of 28% efficiency."}, "notes": ["If p, d or f levels of Bi form a band edge, spin–orbit coupling mixes them, which can shrink the spread between polarisations.", "The remaining notes are on the crystal's structure and ground state.", "Without spin–orbit coupling, the gap in r²SCAN+rVV10 of a compound of Pb, Bi or Po can be far wider than the real one, as it is in PbTe and Bi₂Te₃.", "With spin–orbit coupling a gap in r²SCAN+rVV10 is usually too narrow, so it needn't be nearer the real one than the gap without."], "caution": "Some of these results are doubtful; see the notes after them.", "values": {"refractive_index_at_long_wavelengths": 3.18, "electronic_permittivity": 10.1, "refractive_index_at_589_nm": 3.89, "refractive_index_at_589_nm_by_polarisation": {"across c": 3.75, "along c": 4.17}, "birefringence_at_long_wavelengths": 0.176, "birefringence_at_589_nm": 0.416, "abbe_number": null, "onset_of_direct_absorption_at_1_per_μm_eV": 0.43, "onset_above_band_gap_eV": 0.18, "onset_of_direct_absorption_at_10_per_μm_eV": 1.81, "direct_absorption_at_589_nm_per_μm": 28, "efficiency_of_an_ideal_solar_cell_0.5_μm_thick_by_direct_absorption_percent": 3.1}, "structure": {"cell": {"a": 5.465, "c": 10.056}, "sites": [["K", "1a", 0, 0, 0], ["Na", "1a", 0, 0, 0.3355], ["Na", "1b", "1/3", "2/3", 0.4924], ["Na", "1b", "1/3", "2/3", 0.8181], ["Na", "1c", "2/3", "1/3", 0.1989], ["Na", "1c", "2/3", "1/3", 0.6474], ["Bi", "1a", 0, 0, 0.6526], ["Bi", "1b", "1/3", "2/3", 0.1748]], "relaxed_in": "r²SCAN+rVV10", "starting_structure": "a calculated one from the Open Quantum Materials Database"}, "ground_state": {"method": "r²SCAN+rVV10", "program": "dft", "energy_above_hull_meV_per_atom": 22, "magnetic_order": "none"}, "notes_on_the_results": {"notes": ["Spin–orbit coupling takes much of HSE06's gap, so this spectrum, which lacks it, may be far from the real one.", "Every transition is moved up by 0.01 eV, which makes the least direct gap 0.27 eV, as in HSE06. That is also its band gap, to within 0.02 eV.", "The transition across r²SCAN+rVV10's least direct gap, at Γ, is allowed: its Kane energy 2|p|²/m is 3.19 eV, as a mean over polarisations (4.8 across c and 0.00 along c). That is summed over the 2 transitions within about 0.03 eV of the lowest. Another strong transition lies only 0.11 eV higher, and isn't counted.", "Some polarisation reaches 1 per μm at 0.37 eV, and at 0.66 eV all of them do, a spread of 0.29 eV. By axis, it is first reached at 0.37 eV across c and 0.66 eV along c.", "Up to 7 eV, the mean ε₂, smoothed by 0.1 eV, has peaks of 14 at 2.3 eV and 9.7 at 3.8 eV.", "Light of 589 nm lies above the direct gap, so the index there is the real part of a complex one, which we haven't tested and which can change fast with the wavelength. The mean index doesn't rise from 656 nm to 486, where it is 3.74 and 2.85, so it has no Abbe number.", "Sunlight (AM1.5G) offers 69.0 mA/cm² above the band gap of 0.26 eV, of which a film 500 nm thick on a mirror, with no reflection at its front, absorbs 65.7. With only the radiative loss of a perfect absorber with that gap, a film's efficiency would be 3.1%.", "Spin–orbit coupling, which is left out, leaves little or no band gap, and may move the onsets too. A solar cell's efficiency could be far from this one.", "The onsets share the error of HSE06's gap. In our tests on 27 semiconductors to which it gave under 1 eV, HSE06 missed the measured gap by 0.2 eV on average."]}, "run_times": {"this_property": ["HSE06 single point with band energies, 3 runs (8 atoms, 75 k-points, bands at 4 k-points): 20 to 71 s each on 16 vCPUs, summing to 2.1 min.", "r²SCAN+rVV10 single point with independent-particle optics (8 atoms, 196 k-points, 88 bands, k·p interpolation between the k-points): 89 s on 4 vCPUs (Intel Xeon).", "r²SCAN+rVV10 single point with independent-particle optics (8 atoms, 196 k-points, 1 k-point for the optics, 12 empty bands): 46 s on 4 vCPUs (Intel Xeon).", "Together these used 43 vCPU-minutes."]}}